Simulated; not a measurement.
{"formula": "BaGeO3", "space_group": "P-1", "property": "effective masses", "method": {"name": "r²SCAN without spin–orbit coupling or phonons, as the bare bands' conductivity masses, averaged over each edge's carriers at 300 K", "program": "The DFT code and BoltzTraP2 26.3.1", "known_error": "We have no test on bands as narrow as its holes', whose masses depend strongly on the functional, and whose real carriers often hop as small polarons, while in our tests the electrons' masses of 12 semiconductors were 8% off HSE06's."}, "notes": ["A carrier's mass is the harmonic mean over directions.", "The distance to the next band is the least at one k-point, among the states within 0.1 eV of the edge.", "Values are capped at 50 mₑ. A heavier mass is only rough, and the interpolation's noise can make it far too light.", "The remaining notes are on the crystal's structure and ground state.", "The gap in r²SCAN is typically 20 to 30% too narrow, by our tests."], "caution": "Some of these results are doubtful; see the notes after them.", "structure": {"cell": {"a": 9.029, "b": 10.393, "c": 11.638, "alpha": 106.03, "beta": 90.24, "gamma": 102.19}, "sites": [["Ba", "2i", 0.0635, 0.3537, 0.1533], ["Ba", "2i", 0.1083, 0.3522, 0.5194], ["Ba", "2i", 0.2488, 0.0034, 0.0091], ["Ba", "2i", 0.2485, 0.9963, 0.506], ["Ba", "2i", 0.4127, 0.6509, 0.3406], ["Ba", "2i", 0.4219, 0.6547, 0.9813], ["Ge", "2i", 0.0036, 0.0068, 0.7512], ["Ge", "2i", 0.1007, 0.7138, 0.2146], ["Ge", "2i", 0.237, 0.2899, 0.8577], ["Ge", "2i", 0.2594, 0.7122, 0.7088], ["Ge", "2i", 0.4038, 0.2894, 0.3529], ["Ge", "2i", 0.4965, 0.9915, 0.7486], ["O", "2i", 0.0003, 0.9176, 0.8558], ["O", "2i", 0.0376, 0.0815, 0.3974], ["O", "2i", 0.0901, 0.3786, 0.8416], ["O", "2i", 0.0904, 0.6157, 0.6316], ["O", "2i", 0.1192, 0.876, 0.1856], ["O", "2i", 0.1267, 0.7322, 0.3665], ["O", "2i", 0.1807, 0.1279, 0.7467], ["O", "2i", 0.2204, 0.6154, 0.1371], ["O", "2i", 0.2459, 0.7412, 0.862], ["O", "2i", 0.2508, 0.2649, 0.9983], ["O", "2i", 0.2824, 0.3849, 0.3202], ["O", "2i", 0.3198, 0.874, 0.6795], ["O", "2i", 0.3721, 0.259, 0.4908], ["O", "2i", 0.3882, 0.1295, 0.241], ["O", "2i", 0.4035, 0.6189, 0.6512], ["O", "2i", 0.4075, 0.3895, 0.8348], ["O", "2i", 0.4585, 0.9185, 0.3547], ["O", "2i", 0.4978, 0.0815, 0.8968]], "relaxed_in": "r²SCAN", "starting_structure": "a calculated one from the Alexandria database"}, "values": {"electron_mass_mₑ": 0.45, "electron_masses_by_direction_mₑ": {"at 5° from a": 0.43, "at 4° from the normal to the ac plane": 0.44, "at 2° from c": 0.47}, "electron_density_of_states_mass_mₑ": 0.44, "effective_density_of_conduction_states_at_300_K_per_cm3": 7.3e+18, "conduction_bottom_at": "Γ", "distance_to_the_next_conduction_band_eV": 1.03, "hole_mass_mₑ": 6.7, "hole_masses_by_direction_mₑ": {"along c": 2.5, "at 2° from a": 31, "normal to the ac plane": "over 50"}, "hole_density_of_states_mass_mₑ": 9.3, "effective_density_of_valence_states_at_300_K_per_cm3": 7.1e+20, "valence_top_at": "Γ", "distance_to_the_next_valence_band_eV": 0.0}, "ground_state": {"method": "r²SCAN", "program": "dft", "energy_above_hull_meV_per_atom": 6, "magnetic_order": "none"}, "notes_on_the_results": {"notes": ["Holes, whose edge lies at Γ: 2.47 mₑ along c, 30.9 at 2° from a and 140 normal to the ac plane, with a harmonic mean of 6.75. Their density-of-states mass, with all bands and valleys, is 9.28 mₑ. At the edge's own wavevector, the next band lies 0.07 eV lower. Among the states within 0.1 eV of the edge, that vertical distance falls to zero.", "A check of the slopes at some points suggests that the interpolation makes the holes about 8% too heavy.", "The remaining notes are on the crystal's structure and ground state.", "The crystal lies 6 meV per atom above another structure of this formula, one from OQMD in space group C2/c."]}, "run_times": {"this_property": ["r²SCAN single point with band energies, 6 runs (60 atoms, 12 k-points): from 15 s (bands at 1 k-point) to 5.9 min (bands at 320 k-points) on 16 vCPUs (AMD EPYC), summing to 16 min.", "BoltzTraP2, band interpolation and Boltzmann transport (60 atoms, 20 bands, 474 irreducible k-points): 5 s on 4 vCPUs (AMD EPYC).", "Together these used 4.4 vCPU-hours."]}}